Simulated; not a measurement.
{"formula": "LaGaOSe2", "space_group": "Pca2_1", "property": "Seebeck coefficient against doping and temperature", "of": {"carriers": "electrons"}, "method": {"name": "Boltzmann equation at a constant relaxation time, on r²SCAN's bands with spin–orbit coupling", "program": "The DFT code and BoltzTraP2 26.3.1", "known_error": "In our only tests with gaps over 1 eV in r²SCAN, on three oxides and TiCoSb, whose gaps reach 2.2 eV, it fell short of all 14 measured coefficients, typically by a third. Our checks add no k-points between the lines that a note describes, so a value can occasionally be off by several times what they show, above all where many bands cross near an edge, as in a supercell."}, "notes": ["Each mass is that of one parabolic band with as many electrons and the same conductivity or Seebeck coefficient.", "While one sign of carrier conducts, the coefficient depends on how the relaxation time changes with energy, and not on its length. The second set of values has scattering in proportion to the density of states, which in doped crystals missed measurements by more, nearly always falling short, and sometimes had the wrong sign.", "The highest power factor is sought among the dopings of 10¹⁷ to 10²¹ per cm³ that give the coefficient the carriers' own sign, and leave the Fermi level within 0.5 eV of the gap.", "Doping only moves the Fermi level in the static crystal's bands, which is crude at 10²¹ per cm³. Phonon drag and polarons are left out, and whether the crystal can be so doped or so heated isn't calculated.", "The remaining notes are on the crystal's structure and ground state.", "The gap in r²SCAN is typically 20 to 30% too narrow, by our tests."], "caution": "Some of these results are doubtful; see the notes after them.", "values": {"net_doping_per_cm3": [1e+18, 1e+19, 1e+20, 1e+21], "seebeck_coefficient_microvolt_per_K": {"300 K": [-535, -338, -151, -29], "600 K": [-611, -413, -218, -67], "900 K": [-659, -461, -266, -104]}, "seebeck_coefficient_with_scattering_by_density_of_states_microvolt_per_K": {"300 K": [-496, -301, -126, -12], "600 K": [-580, -382, -190, -33], "900 K": [-623, -424, -229, -54]}, "seebeck_coefficient_by_axis_microvolt_per_K": {"a": {"300 K": [-540, -343, -155, -32], "600 K": [-616, -418, -223, -69], "900 K": [-664, -465, -270, -104]}, "b": {"300 K": [-455, -256, -46, -163], "600 K": [-513, -314, -116, -361], "900 K": [-670, -475, -314, -354]}, "c": {"300 K": [-538, -341, -153, -26], "600 K": [-611, -413, -217, -60], "900 K": [-655, -457, -261, -93]}}, "conductivity_over_relaxation_time_1e18_per_ohm_m_s": {"300 K": [0.019, 0.19, 1.8, 12], "600 K": [0.016, 0.16, 1.6, 12], "900 K": [0.015, 0.15, 1.4, 12]}, "conductivity_over_relaxation_time_by_axis_1e18_per_ohm_m_s": {"a": {"300 K": [0.027, 0.27, 2.5, 19], "600 K": [0.024, 0.24, 2.3, 18], "900 K": [0.021, 0.21, 2.1, 18]}, "b": {"300 K": [0.0028, 0.026, 0.15, 0.051], "600 K": [0.0011, 0.011, 0.076, 0.25], "900 K": [0.00075, 0.0074, 0.063, 0.77]}, "c": {"300 K": [0.029, 0.28, 2.7, 18], "600 K": [0.025, 0.25, 2.4, 17], "900 K": [0.022, 0.22, 2.1, 16]}}, "undoped_seebeck_coefficient_microvolt_per_K": {"900 K": 195}, "undoped_seebeck_coefficient_with_scattering_by_density_of_states_microvolt_per_K": {"900 K": 476}, "undoped_seebeck_coefficient_by_axis_microvolt_per_K": {"a": {"900 K": 100}, "b": {"900 K": 1085}, "c": {"900 K": 57}}, "undoped_conductivity_over_relaxation_time_1e18_per_ohm_m_s": {"900 K": 2.3e-05}, "undoped_conductivity_over_relaxation_time_by_axis_1e18_per_ohm_m_s": {"a": {"900 K": 3.1e-05}, "b": {"900 K": 8e-06}, "c": {"900 K": 3e-05}}, "undoped_carriers_of_each_sign_per_cm3": {"900 K": 660000000000000.0}, "fermi_level_above_the_conduction_band_bottom_eV": {"300 K": [-0.1, -0.04, 0.04, 0.25], "600 K": [-0.25, -0.13, 0.0, 0.24], "900 K": [-0.43, -0.25, -0.06, 0.22]}, "conductivity_mass_in_electron_masses": {"300 K": [1.5, 1.5, 1.6, 2.3], "600 K": [1.7, 1.7, 1.8, 2.4], "900 K": [1.9, 1.9, 2.0, 2.4]}, "seebeck_mass_in_electron_masses": {"300 K": [1.4, 1.4, 1.3, 0.98], "600 K": [1.2, 1.2, 1.2, 1.1], "900 K": [1.2, 1.2, 1.2, 1.3]}, "highest_power_factor_over_relaxation_time_1e10_W_per_m_K2_s": {"300 K": 4.1, "600 K": 8.1, "900 K": 13}, "doping_at_that_power_factor_per_cm3": {"300 K": 9e+19, "600 K": 2e+20, "900 K": 4e+20}, "seebeck_coefficient_at_that_power_factor_microvolt_per_K": {"300 K": -163, "600 K": -166, "900 K": -155}, "gap_of_these_bands_eV": 1.94}, "structure": {"cell": {"a": 6, "b": 12.294, "c": 5.978}, "sites": [["La", "4a", 0.0025, 0.0953, 0], ["Ga", "4a", 0.0787, 0.3985, 0.4099], ["O", "4a", 0.2507, 0.9986, 0.7469], ["Se", "4a", 0.0068, 0.7795, 1.0021], ["Se", "4a", 0.0279, 0.4155, 1.0062]], "relaxed_in": "r²SCAN", "starting_structure": "a calculated one from the Materials Project"}, "ground_state": {"method": "r²SCAN", "program": "dft", "energy_above_hull_meV_per_atom": 0, "magnetic_order": "none"}, "notes_on_the_results": {"notes": ["The bands have a gap of 1.94 eV, against a gap of 2.07 eV without spin–orbit coupling. r²SCAN puts empty f bands too low and filled ones too high, so these results would be unreliable if the narrow f bands of La lay near a band edge, which this calculation doesn't tell.", "The sums count the calculated bands' states within 1.2 eV of the band edges, with BoltzTraP2's limit on the Fermi function's argument (fd._FD_XMAX) set to 60. For the second set, our script finds the mean squared velocity at each energy in bins of 0.005 meV, on up to eight randomly shifted k-meshes.", "BoltzTraP2 interpolated the bands from 297 k-points that symmetry leaves distinct, and misses further points near the edges by about 1 meV. The crystal's lattice planes lie up to 12.3 Å apart, so each k-point near a band edge was put on a line of 16 across the zone, at right angles to those planes. As a check, the sums were repeated with lines of half as many, and with a Fourier series that is smoother from one line to the next, each time with other random shifts. That changes the given tables of Seebeck coefficients and conductivities by 2% or less, with a coefficient's size taken as at least 86 μV/K and at most 500.", "The undoped values hang on the gap, and the coefficient above all on the assumption that electrons and holes have the same relaxation time. At 900 K they hold only for a perfect crystal, since a real one's defects can outnumber so few carriers. At 300 and 600 K so few carriers cross the gap that they aren't given.", "The values without an axis are for grains of all orientations side by side. It can conduct under 5% as well along b as it does at best, so the coefficient there is of little use."]}, "run_times": {"this_property": ["r²SCAN+SOC single point with band energies, 3 runs (20 atoms, 24 k-points): from 34 s (bands at 9 k-points) to 1.7 min (bands at 51 k-points) on 16 vCPUs (AMD EPYC), summing to 3.1 min.", "r²SCAN+SOC single point with band energies, 2 runs (20 atoms, 24 k-points, bands at 120 k-points): 6.0 to 6.4 min each on 16 vCPUs (Intel Xeon).", "BoltzTraP2, band interpolation and Boltzmann transport, 3 runs (20 atoms, 24 bands): from 20 s (164 irreducible k-points) to 27 s (297 irreducible k-points) on 4 vCPUs (AMD EPYC), summing to 71 s.", "Together these used 4.2 vCPU-hours."]}}